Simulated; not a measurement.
{"formula": "Ba2Pd2Al", "space_group": "R-3m", "property": "optical response and colour of a metal", "method": {"name": "r²SCAN+rVV10", "program": "dft", "known_error": "In our tests on 21 metals, its reflectance near 633 nm missed the measured one by 4 percentage points in the median, but by 19 to 28 in copper, TiN and AuAl₂, and in an earlier test by 38 in VN."}, "notes": ["The spectrum is that of independent particles, without local fields or spin–orbit coupling. The free electrons' damping isn't calculated, but taken as 0.1 eV. The transitions between bands are smeared by 0.1 eV, and their lifetimes, which would smooth peaks and dips, are left out.", "A reflectance is a flat surface's at normal incidence, and the colour is that of its mirror reflection in daylight. They and ε are means over polarisations. The film is free-standing and has that mean ε, and the sunlight is AM1.5G. The sphere is far smaller than the wavelength, and a value for a range is a mean over photon energy. The dip is the lowest clear local minimum from 390 to 750 nm, and its place is only rough.", "These are the figures of the magnetic order that is given, and can change much with that order. The plasma energy and colour can be far off if the moments are false.", "The lowest plasmon is taken as the first energy at which ε₁ rises through zero with an ε₂ under 2, or under 5 if that zero is sharp. The strongest peak of energy loss can lie far higher."], "caution": "The crystal's structure or ground state is in some doubt; see the notes after the results.", "structure": {"cell": {"a": 4.378, "c": 28.792}, "sites": [["Ba", "6c", 0, 0, 0.4268], ["Pd", "6c", 0, 0, 0.3124], ["Al", "3a", 0, 0, 0]], "relaxed_in": "r²SCAN+rVV10", "starting_structure": "a calculated one from the Alexandria database"}, "values": {"unscreened_plasma_energy_of_free_electrons_eV": 3.64, "least_unscreened_plasma_energy_over_polarisations_eV": 1.86, "polarisation_of_plasmon_and_onset": "across c", "lowest_plasmon_eV": 6.79, "interband_onset_eV": null, "reflectance_percent": {"450 nm": 43, "550 nm": 40, "633 nm": 50, "650 nm": 53}, "permittivity_at_633_nm": {"ε1": -3.3, "ε2": 7.1}, "dip_in_reflectance": {"wavelength_nm": 520, "reflectance_percent": 39}, "interband_ε2": {"0.5 eV": 60, "0.75 eV": 33, "1 eV": 19, "1.25 eV": 16, "1.5 eV": 12, "2 eV": 6.8, "3 eV": 7.3, "5 eV": 3.1}, "plasmonic_quality_−ε1/ε2_at_633_nm": 0.46, "colour_CIELAB": {"L*": 71, "a*": 8, "b*": 0, "C*": 8}, "sunlight_absorbed_by_an_opaque_piece_percent": 44, "daylight_through_a_10_nm_film_percent": 49, "width_of_hyperbolic_range_eV": 0.0, "absorption_of_a_small_sphere_in_water_um2_per_um3": {"400 to 700 nm": 30, "700 to 1350 nm": 7.6}, "mean_interband_ε2_from_800_to_2500_nm": 24}, "ground_state": {"method": "r²SCAN+rVV10", "program": "dft", "energy_above_hull_meV_per_atom": 11, "magnetic_order": "ferromagnetic", "kind_of_order_is_decided_in_this_method": false}, "notes_on_the_results": {"notes": ["The free electrons' plasma energy is 3.64 eV (4.3 across c and 1.9 along c). The plasmon is given for light polarised across c, where the crystal conducts best. With the transitions between bands, the lowest plasmon lies at 6.79 eV, where that polarisation's ε₁ rises through zero and ε₂, with the free electrons' part, is 1.4. By axis, the lowest plasmons are: 6.79 eV across c and 6.04 eV (a zero at 0.34 eV is too damped) along c.", "Up to 8 eV, the mean ε₂ of the transitions between bands has a local peak of 8.5 at 2.6 eV. For light polarised across c, the ε₂ of the transitions between bands is already over 1 at 0.3 eV, the lowest energy that is looked at, so no onset is given. A clear window, in which it stays under 1 just above the plasmon, is looked for only where the plasmon lies under 5 eV.", "At 633 nm, by axis, ε is −5.3 + 6.9i across c and 0.81 + 7.6i along c. Depending on the polarisation, it reflects 58% across c and 36% along c, a contrast of 22 points.", "The absorption of a small sphere of it in water has no strong, clear peak between 0.5 and 5 eV, but rises to 94 μm² per μm³ by 5 eV. The sphere's plasmon needs ε₁ near −3.5 and a small ε₂.", "From 1.92 eV to 3.55 eV, ε₁ is negative for one polarisation and positive for another, and that is the widest of several such stretches. But to count as hyperbolic it has to be larger in size than ε₂ in both, and no such range is 0.05 eV wide. Within that stretch it comes nearest at 2.12 eV, where ε is −3.4 + 6.3i across c and 2.9 + 8.2i along c.", "The remaining notes are on the crystal's structure and ground state.", "The crystal's strongest bonds, judged by their lengths, formed layers before its relaxation, and now form a three-dimensional network.", "The magnetic order is undecided, since no order with opposed spins was tried. DFT often gives a metal weak moments that the real one lacks, so this one's may not be real."]}, "run_times": {"this_property": ["r²SCAN+rVV10 single point with independent-particle optics (5 atoms, 722 k-points, 361-point k-mesh for the optics, 95 bands, k·p interpolation between the k-points, spin-polarised): 39 s on 16 vCPUs (AMD EPYC)."]}}